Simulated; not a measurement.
{"formula": "HoRh2Ge2", "space_group": "I4/mmm", "property": "surface energy and work function", "of": {"face": "(1 0 3)", "termination": "Rh, with Ge at 0.30 Å beneath it as cut"}, "method": {"name": "r²SCAN on a slab", "program": "our DFT code", "known_error": "In our r²SCAN tests, work functions were 0.2 eV too low on average and up to 0.7 (37 faces of 16 crystals), and five elements' mean surface energies within 21% of measurement; compounds' are untested."}, "notes": ["The surface stress is rough: in our test on one face of a metal, it went from 0.8 to 1.9 N/m with the mesh and the thickness.", "The slab is bare and stoichiometric. A learned potential (PET-OMat) chose its cut and starting positions, from which r²SCAN relaxed it. A reconstruction may have been missed, and no other thickness was tried.", "The remaining notes are on the crystal's structure and ground state.", "Ho is calculated as trivalent, with its 4f electrons held in the core, so their moment and levels are left out. Its PAW file is pslibrary's, regenerated with an added f projector that was set by agreement with VASP."], "structure": {"cell": {"a": 4.097, "c": 10.261}, "sites": [["Ho", "2a", 0, 0, 0], ["Rh", "4d", 0, 0.5, 0.25], ["Ge", "4e", 0, 0, 0.3786]], "relaxed_in": "r²SCAN", "starting_structure": "a calculated one from the Materials Project", "slab": {"atoms": 30, "thickness_A": 15.8, "surface_cell": {"a": 4.1, "b": 8.26, "gamma": 104.4}}}, "values": {"surface_energy_J_per_m2": 1.32, "work_function_eV": 4.39, "tensile_surface_stress_averaged_over_directions_N_per_m": 0.0, "outer_atoms_move_out_from_slab_middle_A": {"Rh": -0.37}}, "ground_state": {"method": "r²SCAN", "program": "our DFT code", "energy_above_hull_meV_per_atom": 0, "magnetic_order_without_4f_moments": "none"}, "notes_on_the_results": {"notes": ["The cut breaks 18.3 Ho–Rh (3.28 Å), 12.2 Ho–Ge (3.15 Å), 6.1 Rh–Ge (2.44 Å), 6.1 Rh–Rh (2.90 Å) and 3.0 Ge–Ge (2.49 Å) bonds per nm², for the two new faces together."]}, "run_times": {"this_property": ["The learned potential PET-OMat, first guess at the structure, which DFT may not use (5 atoms): 7 s on 4 vCPUs (Intel Xeon).", "The learned potential PET-OMat, screening and relaxations of candidate slabs, 3 runs (at most 112 atoms): from 28 s (1 face) to 3.5 min (13 faces) on 16 vCPUs, summing to 4.6 min.", "Our DFT code, r²SCAN relaxation in a fixed cell, 2 runs (cell with vacuum, 5 steps): 24 s (15 atoms, 81 k-points) and 4.1 min (30 atoms, 49 k-points) on 4 vCPUs (Intel Xeon).", "Our DFT code, r²SCAN relaxation in a fixed cell, 3 runs (cell with vacuum): from 51 s (20 atoms, 81 k-points, 6 steps) to 93 s (40 atoms, 36 k-points, 6 steps) on 16 vCPUs (AMD EPYC), summing to 3.3 min.", "Our DFT code, r²SCAN single point, 5 runs: from 40 s (15 atoms, 196 k-points, cell with vacuum) to 2.8 min (10 atoms, 1,300 k-points) on 4 vCPUs, summing to 6.6 min.", "Our DFT code, r²SCAN single point, 5 runs: from 27 s (10 atoms, 1,260 k-points) to 2.1 min (30 atoms, 100 k-points, cell with vacuum) on 16 vCPUs (AMD EPYC), summing to 6.5 min.", "Together these used 4.6 vCPU-hours.", "These runs were for 5 cuts of its faces together."]}}